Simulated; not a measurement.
{"material": "amorphous SiO₂/largely crystalline HfO₂ with an oxide layer of 75% Cs and 25% Ga", "family": "dipole layers between amorphous silica and largely crystalline hafnia", "design": {"dopant": "Ga", "codopant": "Cs", "share": 75}, "added_cations_1e14_per_cm2": {"Cs": 5.44, "Ga": 1.81}, "method": "Learned potentials made this structure. NEP89 quenched the two films, and PET-MAD relaxed them, and then, with every mass set to 25 u, melted the middle of the stack at 5000 K, held it at 3200 K for 4.5 ps, cooled it to 1400 K in 9 ps and then to 100 K, and relaxed it. r²SCAN at 500 eV (PAW, Γ point, dipole correction) then relaxed it for up to 12 steps, towards 0.12 eV/Å. Atoms tagged 0 stayed where the potentials put them, and those tagged 2 moved as one body. The undoped stacks' and crystalline oxides' values were calculated beforehand in the DFT code, with the same PAW files. A threshold shift is the vacuum step of a blank, which is the same stack with a layer of HfO₂, less this stack's.", "check_against_measurements": "This method missed its check: for six elements, differences between mean shifts were 0.32 V off, where 0.25 was allowed and predicting no change gives 0.44. That supports a large change's direction, and not its size. The other quantities are unchecked. No measured shift was compared for Cs. No measured shift was compared for Ga.", "limits": "There is no silicon channel, gate metal or fixed charge, and the layer was put at the interface by hand. The potentials have no explicit long-range electrostatics. PET-MAD's energies favour large dipoles more than r²SCAN's do, so it probably exaggerates differences between layers. The slab's free faces can set its gap. The melt's height is fixed by an assumed volume for each oxide, which the added thickness mostly repeats.", "note": "This is one small glass. Its step scatters from glass to glass by 0.6 to 1.2 V, depending on the layer, so only the mean of many is a prediction. A state's shares are as the DFT code divides it among the atoms, and another division would give other shares.", "zero_of_the_shifts": "The blank only adds HfO₂ to HfO₂, which should shift nothing, yet its vacuum step lies 0.26 ± 0.05 V from that of the stack with no layer, for an unknown cause. So the zero of these shifts is unsure by about that much, and those from the blank were mostly more negative than the measured ones.", "threshold_shift_of_all_cells_V": {"mean": -1.679, "standard_error": 0.126, "cells": 123, "mean_from_the_stack_with_no_layer": -1.419}, "r2SCAN": {"vacuum_step_hafnia_less_silica_eV": -1.96, "slab_gap_eV": 2.781, "highest_filled_state_shares": {"O": 0.94, "Si": 0.06, "Hf": 0.0, "Ga": 0.0, "Cs": 0.01}, "lowest_empty_state_shares": {"O": 0.44, "Si": 0.01, "Hf": 0.27, "Ga": 0.02, "Cs": 0.26}, "threshold_shift_V": 0.103, "largest_force_left_eV_per_angstrom": 2.29, "dopants": {"Cs": {"effective_coordination_number": 5.86, "oxygen_bond_angstrom": 3.084, "share_of_its_oxygens_on_Si": 0.65, "share_of_its_oxygens_on_Hf": 0.35}, "Ga": {"effective_coordination_number": 3.84, "oxygen_bond_angstrom": 1.833, "share_of_its_oxygens_on_Si": 0.38, "share_of_its_oxygens_on_Hf": 0.62}}, "Si_O_Si_bridges": 45, "oxygens_on_one_Si": 6, "O_O_bonds": 0}, "structure_from_the_learned_potentials": {"cell_angstrom": [10.5, 10.5, 30.0], "elements": "O O Si O Si O O O O O Si Si O O O O O O O Si O O Si O O O O O Si O O O O Si O Si O Si O O Si O O O Si O O O Si O Si Si Si Si Si O O O O O O O O O Si Si Si Si O Si O Si Hf O O O Hf Hf O O O O O O Hf Hf O O O O O O O O O O O O O O O Hf Hf O O Hf Hf O O Hf Hf O O O Hf O O Hf Hf Hf O Hf O O O O O Hf O O Hf Hf O Hf O O O O Hf Hf O O Hf Hf O O Ga Cs Cs Cs O Ga O Cs O Cs O Cs", "tags": "00010011011110000011101100110101000001010110010010111111110011111000000011221221212122212111122122222211211112222122112211212112221121111212111211111111111111", "positions_angstrom": [[3.497, 2.172, 6.29], [4.709, 10.22, 8.617], [0.591, 2.062, 8.652], [7.392, 2.528, 9.088], [2.102, 1.363, 6.3], [1.678, 7.81, 5.192], [0.54, 2.327, 10.29], [3.306, 4.738, 13.177], [9.574, 1.588, 8.308], [8.478, 0.668, 10.67], [6.929, 3.914, 9.676], [9.628, 5.184, 10.828], [5.829, 3.706, 10.875], [1.025, 2.388, 5.635], [9.637, 4.157, 6.383], [4.038, 8.484, 5.844], [7.383, 0.137, 8.259], [5.687, 0.768, 6.45], [4.814, 8.32, 10.753], [3.148, 6.166, 12.356], [0.192, 5.551, 9.662], [10.448, 8.305, 8.925], [4.33, 1.019, 9.566], [8.252, 4.403, 10.502], [1.365, 6.654, 7.573], [8.922, 6.267, 8.004], [6.438, 8.593, 12.802], [2.345, 7.946, 9.823], [2.509, 8.99, 5.95], [8.235, 10.401, 13.369], [2.26, 10.498, 5.425], [2.913, 1.096, 10.187], [4.19, 7.248, 8.221], [8.236, 1.189, 9.127], [9.948, 6.637, 5.657], [6.011, 10.142, 7.591], [7.526, 5.428, 5.963], [3.872, 7.353, 9.853], [5.747, 3.474, 6.365], [3.008, 2.897, 15.119], [4.978, 2.168, 6.904], [8.65, 7.843, 14.153], [10.343, 4.302, 11.988], [4.911, 2.234, 8.548], [9.001, 5.64, 6.512], [3.979, 9.702, 13.037], [5.216, 6.1, 6.325], [1.629, 1.094, 7.848], [0.441, 2.748, 11.846], [0.963, 3.523, 8.012], [4.834, 8.562, 12.413], [9.745, 6.862, 9.249], [5.658, 2.321, 11.771], [3.146, 3.168, 13.52], [7.566, 8.957, 13.91], [3.687, 5.994, 10.759], [1.734, 6.8, 12.576], [1.791, 2.639, 12.735], [6.573, 4.87, 8.418], [2.074, 9.091, 7.503], [7.125, 2.107, 12.522], [5.472, 1.078, 10.793], [9.806, 1.818, 12.587], [4.558, 2.522, 12.955], [8.381, 1.076, 12.249], [6.244, 4.941, 6.811], [4.938, 7.596, 6.853], [1.471, 7.997, 8.498], [6.199, 8.6, 7.125], [1.042, 6.544, 5.974], [1.518, 5.007, 5.69], [0.704, 3.779, 6.41], [9.942, 9.143, 20.63], [4.659, 2.757, 20.704], [6.411, 6.612, 22.993], [9.911, 4.089, 22.803], [6.409, 3.992, 20.612], [8.161, 5.497, 23.285], [8.156, 9.376, 24.739], [8.173, 10.495, 21.168], [6.411, 4.088, 22.801], [1.199, 2.733, 20.753], [2.91, 6.612, 22.994], [9.772, 2.492, 19.094], [4.66, 5.498, 23.285], [1.159, 0.249, 23.271], [8.164, 6.937, 24.805], [8.209, 5.255, 21.061], [9.91, 1.369, 22.985], [2.767, 7.799, 19.096], [7.977, 8.035, 20.432], [6.457, 0.008, 19.123], [4.643, 5.264, 21.067], [4.658, 9.377, 24.742], [4.66, 6.936, 24.808], [1.182, 5.227, 21.165], [6.408, 9.34, 22.789], [4.658, 4.123, 24.754], [9.91, 6.615, 22.983], [4.658, 1.681, 24.799], [9.911, 9.343, 22.787], [6.411, 8.087, 24.375], [4.543, 6.538, 19.231], [4.673, 0.014, 21.115], [2.91, 9.338, 22.788], [8.373, 6.456, 19.234], [9.921, 3.851, 20.666], [2.926, 0.105, 19.236], [8.137, 2.746, 21.047], [1.159, 5.497, 23.284], [9.911, 8.085, 24.37], [1.161, 4.123, 24.756], [1.16, 1.681, 24.802], [6.782, 9.222, 15.403], [2.91, 8.086, 24.376], [2.909, 1.364, 22.983], [9.82, 0.008, 19.136], [4.686, 1.307, 19.23], [9.91, 2.831, 24.383], [6.41, 2.83, 24.381], [2.881, 2.652, 18.809], [1.103, 1.297, 19.24], [8.159, 4.123, 24.757], [10.124, 7.754, 19.1], [2.908, 4.088, 22.8], [4.828, 8.012, 20.555], [2.876, 5.309, 19.116], [4.658, 0.248, 23.269], [1.155, 6.936, 24.805], [6.41, 1.364, 22.987], [8.152, 1.366, 19.616], [2.934, 3.864, 20.58], [8.16, 1.681, 24.803], [2.902, 9.19, 20.637], [1.11, 10.484, 21.036], [8.077, 7.131, 17.368], [1.178, 7.982, 21.076], [1.159, 9.376, 24.741], [1.202, 6.573, 19.645], [8.16, 0.251, 23.27], [6.426, 5.512, 19.164], [10.035, 5.239, 19.141], [6.387, 9.286, 20.725], [2.91, 2.83, 24.379], [6.561, 2.567, 19.034], [4.373, 7.071, 13.022], [2.862, 2.118, 16.834], [6.646, 2.209, 15.753], [3.489, 9.313, 15.798], [6.852, 5.652, 12.961], [5.159, 7.489, 17.536], [6.663, 7.947, 16.697], [1.319, 1.235, 17.198], [0.187, 5.79, 14.634], [9.022, 6.771, 10.757], [1.316, 9.747, 11.906], [4.48, 1.342, 17.208], [10.053, 9.385, 16.421]]}, "structure_after_r2SCAN": {"cell_angstrom": [10.5, 10.5, 30.0], "elements": "O O Si O Si O O O O O Si Si O O O O O O O Si O O Si O O O O O Si O O O O Si O Si O Si O O Si O O O Si O O O Si O Si Si Si Si Si O O O O O O O O O Si Si Si Si O Si O Si Hf O O O Hf Hf O O O O O O Hf Hf O O O O O O O O O O O O O O O Hf Hf O O Hf Hf O O Hf Hf O O O Hf O O Hf Hf Hf O Hf O O O O O Hf O O Hf Hf O Hf O O O O Hf Hf O O Hf Hf O O Ga Cs Cs Cs O Ga O Cs O Cs O Cs", "tags": "00010011011110000011101100110101000001010110010010111111110011111000000011221221212122212111122122222211211112222122112211212112221121111212111211111111111111", "positions_angstrom": [[3.497, 2.172, 6.29], [4.709, 10.22, 8.617], [0.591, 2.062, 8.652], [7.42, 2.539, 9.101], [2.102, 1.363, 6.3], [1.678, 7.81, 5.192], [0.574, 2.368, 10.28], [3.592, 4.784, 12.943], [9.574, 1.588, 8.308], [8.612, 0.626, 10.602], [6.973, 3.934, 9.679], [9.638, 5.232, 10.851], [5.915, 3.657, 10.9], [1.025, 2.388, 5.635], [9.637, 4.157, 6.383], [4.038, 8.484, 5.844], [7.383, 0.137, 8.259], [5.687, 0.768, 6.45], [4.86, 8.406, 10.635], [3.308, 6.268, 12.311], [0.2, 5.586, 9.679], [10.448, 8.305, 8.925], [4.376, 1.021, 9.563], [8.29, 4.413, 10.523], [1.365, 6.654, 7.573], [8.922, 6.267, 8.004], [6.602, 8.745, 12.556], [2.349, 7.988, 9.821], [2.509, 8.99, 5.95], [8.678, 10.237, 13.124], [2.26, 10.498, 5.425], [2.989, 1.159, 10.236], [4.19, 7.248, 8.221], [8.236, 1.189, 9.127], [9.948, 6.637, 5.657], [6.011, 10.142, 7.591], [7.526, 5.428, 5.963], [3.885, 7.425, 9.811], [5.747, 3.474, 6.365], [3.26, 3.194, 14.939], [4.978, 2.168, 6.904], [8.32, 7.64, 14.27], [10.397, 4.378, 12.008], [4.911, 2.234, 8.548], [9.001, 5.64, 6.512], [4.147, 9.792, 12.925], [5.216, 6.1, 6.325], [1.629, 1.094, 7.848], [0.53, 2.846, 11.811], [0.963, 3.523, 8.012], [4.98, 8.657, 12.267], [9.73, 6.878, 9.249], [5.787, 2.221, 11.72], [3.336, 3.252, 13.335], [7.648, 9.066, 13.72], [3.726, 6.079, 10.705], [1.919, 6.862, 12.732], [1.902, 2.764, 12.665], [6.573, 4.87, 8.418], [2.074, 9.091, 7.503], [7.246, 1.94, 12.49], [5.598, 1.014, 10.71], [9.912, 1.892, 12.562], [4.662, 2.43, 12.853], [8.575, 1.039, 12.15], [6.244, 4.941, 6.811], [4.938, 7.596, 6.853], [1.471, 7.997, 8.498], [6.199, 8.6, 7.125], [1.042, 6.544, 5.974], [1.518, 5.007, 5.69], [0.704, 3.779, 6.41], [10.958, 9.298, 20.021], [5.648, 2.936, 20.085], [7.437, 6.796, 22.37], [10.937, 4.274, 22.18], [7.416, 4.171, 20.014], [9.187, 5.681, 22.662], [9.183, 9.56, 24.116], [9.182, 10.691, 20.563], [7.437, 4.272, 22.178], [2.173, 2.904, 20.235], [3.937, 6.796, 22.372], [10.8, 2.667, 18.497], [5.686, 5.682, 22.662], [2.185, 0.434, 22.648], [9.19, 7.121, 24.182], [9.244, 5.438, 20.479], [10.936, 1.553, 22.362], [3.802, 7.941, 18.467], [9.034, 8.226, 19.886], [7.471, 0.214, 18.511], [5.644, 5.437, 20.45], [5.684, 9.561, 24.12], [5.687, 7.121, 24.185], [2.197, 5.412, 20.545], [7.434, 9.524, 22.167], [5.685, 4.307, 24.131], [10.937, 6.799, 22.36], [5.685, 1.866, 24.177], [10.937, 9.527, 22.165], [7.438, 8.271, 23.753], [5.55, 6.627, 18.55], [5.716, 0.174, 20.515], [3.937, 9.522, 22.166], [9.392, 6.644, 18.679], [10.939, 4.036, 20.057], [3.991, 0.247, 18.654], [9.16, 2.934, 20.451], [2.186, 5.682, 22.661], [10.937, 8.269, 23.747], [2.187, 4.308, 24.133], [2.186, 1.865, 24.179], [7.122, 9.59, 15.187], [3.937, 8.27, 23.753], [3.936, 1.548, 22.361], [10.787, 0.168, 18.558], [5.706, 1.486, 18.647], [10.937, 3.015, 23.76], [7.436, 3.014, 23.758], [3.763, 2.789, 18.29], [2.069, 1.432, 18.724], [9.185, 4.307, 24.135], [11.156, 7.932, 18.485], [3.935, 4.272, 22.177], [5.914, 8.196, 19.779], [3.873, 5.437, 18.484], [5.685, 0.432, 22.646], [2.182, 7.12, 24.182], [7.436, 1.549, 22.364], [9.166, 1.558, 19.033], [3.909, 4.036, 19.989], [9.186, 1.865, 24.181], [3.969, 9.324, 20.014], [2.138, 10.638, 20.423], [9.018, 7.373, 16.886], [2.222, 8.15, 20.452], [2.185, 9.56, 24.119], [2.227, 6.748, 19.02], [9.186, 0.435, 22.647], [7.474, 5.683, 18.617], [11.047, 5.412, 18.515], [7.425, 9.471, 20.103], [3.936, 3.014, 23.756], [7.572, 2.764, 18.451], [4.577, 7.164, 12.9], [3.704, 2.24, 16.399], [7.854, 2.033, 15.503], [4.219, 9.363, 15.739], [6.73, 5.402, 13.215], [6.097, 7.177, 16.693], [7.599, 7.838, 15.908], [2.256, 1.189, 16.727], [0.636, 5.582, 14.827], [9.019, 6.803, 10.768], [1.516, 9.878, 11.877], [5.416, 1.636, 16.641], [10.853, 9.57, 15.82]]}, "run_times": ["melt and quench of 2 cells with the learned potential PET-MAD, 64 runs (158 atoms): 3,193 to 6,081 s each on 4 vCPUs (AMD EPYC).", "r²SCAN relaxation, 125 runs (158 atoms): 126 to 1,366 s each on 16 vCPUs (AMD EPYC, Intel Xeon).", "HSE06 single point, 4 runs (158 atoms): 643 to 978 s each on 16 vCPUs (AMD EPYC, Intel Xeon)."]}